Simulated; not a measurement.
{"formula": "Na4U3HfN8", "space_group": "R-3m", "property": "refractive index and optical absorption", "method": {"name": "r²SCAN by independent particles, moved to HSE06's gap, without excitons, local fields, phonons or spin–orbit coupling", "program": "dft", "known_error": "We have no test on magnets, and in our tests on 54 other crystals with direct gaps over 1.2 eV, it missed the refractive index measured below the gap by 3% on average."}, "notes": ["Spin–orbit coupling, which is left out, splits a partly filled f shell, and may change the gap and this spectrum markedly.", "The onsets share the error of HSE06's gap. We have no test on such magnets, and in our tests on four magnetic dioxides of actinides HSE06 missed the measured gap by 0.3 eV on average.", "The remaining notes are on the crystal's structure and ground state.", "A partly filled 5f shell has several states in r²SCAN, and a calculation can end in one that is up to 0.1 eV per atom above the lowest, with another gap and another ranking of the magnetic orders. In our tests against measurement, r²SCAN bound U₂N₃ too strongly, by 0.12 to 0.15 eV per atom, though it had UN's formation energy right.", "The ground state's moments on uranium are the spins alone, without the orbital moments that spin–orbit coupling brings. The real moments on uranium, and their order, may be quite different, or they may vanish.", "r²SCAN puts the filled 5f levels of uranium too high and the empty ones too low, so the real gap may be much wider than r²SCAN's.", "The ground state's band edges weren't searched for again with spin–orbit coupling, so its gap with that may be too wide. The ground state's two gaps alone don't show whether spin–orbit coupling has inverted the bands.", "With spin–orbit coupling a gap in r²SCAN is usually too narrow, unless the bands are inverted, so it needn't be nearer the real one than the gap without.", "r²SCAN can choose the wrong magnetic order, or give one to a crystal that really has none."], "caution": "Some of these results are doubtful; see the notes after them.", "structure": {"cell": {"a": 6.866, "c": 16.903}, "sites": [["Na", "3a", 0, 0, 0], ["Na", "9e", 0.5, 0, 0], ["U", "9d", 0.5, 0, 0.5], ["Hf", "3b", 0, 0, 0.5], ["N", "6c", 0, 0, 0.229], ["N", "18h", 0.1662, 0.8338, 0.1048]], "relaxed_in": "r²SCAN", "starting_structure": "a calculated one from the Alexandria database"}, "values": {"refractive_index_at_long_wavelengths": 2.45, "electronic_permittivity": 5.98, "refractive_index_at_589_nm": 2.65, "refractive_index_at_589_nm_by_polarisation": {"across c": 2.84, "along c": 2.21}, "birefringence_at_long_wavelengths": 0.509, "birefringence_at_589_nm": 0.703, "abbe_number": null, "onset_of_direct_absorption_at_1_per_μm_eV": 2.54, "onset_above_band_gap_eV": 0.02, "onset_of_direct_absorption_at_10_per_μm_eV": 2.54, "direct_absorption_at_589_nm_per_μm": 0, "efficiency_of_an_ideal_solar_cell_0.5_μm_thick_by_direct_absorption_percent": 9.3}, "ground_state": {"method": "r²SCAN", "program": "dft", "energy_above_hull_meV_per_atom": 8, "magnetic_order": "antiferromagnetic"}, "notes_on_the_results": {"notes": ["Every transition is moved up by 1.98 eV, which makes the least direct gap 2.54 eV, as in HSE06. The band gap in HSE06 is 2.52 eV, and without phonons nothing is absorbed between the two. The calculated cell, of 32 atoms, is nearly 8 copies of a smaller one, whose bands it folds together, so the least direct gap here may be an indirect gap of that smaller cell.", "The transition across r²SCAN's least direct gap is weak: its Kane energy 2|p|²/m is 0.04 eV, as a mean over polarisations (0.06 across c and 0.00 along c). The first transition at that point whose mean Kane energy is 1 eV or more lies 3.01 eV higher. But absorption is strong just above that gap, so the transition across the least direct gap doesn't describe the edge.", "Up to 10 eV, the mean ε₂, smoothed by 0.1 eV, has peaks of 0.56 at 3.2 eV, 7.6 at 5.7 eV, 7.0 at 7.2 eV and 5.6 at 8.5 eV.", "The mean index rises by 1.0643 from 656 to 486 nm, for an Abbe number of 1.5, which doesn't count, since the crystal absorbs at or near those wavelengths.", "Sunlight (AM1.5G) offers 6.0 mA/cm² above the band gap of 2.52 eV, of which a film 500 nm thick on a mirror, with no reflection at its front, absorbs 4.6. With only the radiative loss of a perfect absorber with that gap, a film's efficiency would be 9.3%. That is as uncertain as the absorption near the edge.", "The shift exceeds the gap that it corrects, so the strength of the absorption near the edge is uncertain. Where that absorption is strong, the index is uncertain too, even at long wavelengths. In a magnet one shift for all transitions is crude, and those within an ion's own shell, which colour many such crystals, are missing. Its magnetic order, with its orbitals, has less symmetry than the given structure, and so adds to any difference between polarisations. Domains, or warmth, would average that part out. With uranium, spin–orbit coupling could lower the edge by anything from almost nothing to about 1.2 eV, and no value from this spectrum is corrected for that. If p, d or f levels of uranium form a band edge, spin–orbit coupling mixes them, which can brighten a weak or forbidden transition, though not one that parity forbids. r²SCAN misplaces the f levels of uranium, so the transitions from or to them are unreliable.", "The order of its spins splits polarisations that the given structure makes alike, so the spread of the onsets is unsure, and the birefringence may owe something to that order.", "The remaining notes are on the crystal's structure and ground state.", "In its magnetic order, a distortion strains the crystal by up to 0.3% and shifts atoms by up to 0.05 Å, which is averaged out in the structure that is given."]}, "run_times": {"this_property": ["HSE06 single point with band energies, 2 runs (32 atoms, 18 k-points, bands at 5 k-points, spin-polarised): 11 to 17 min each on 16 vCPUs (Intel Xeon).", "PBEsol+U single point, 2 runs (32 atoms, 9 k-points, spin-polarised): 76 to 91 s each on 4 vCPUs (Intel Xeon).", "PBEsol+U search for the lowest filling of the orbitals (32 atoms, 9 k-points, spin-polarised, light settings): 3.4 min on 4 vCPUs (Intel Xeon).", "r²SCAN single point with independent-particle optics (32 atoms, 512 k-points, 180 empty bands, k·p interpolation between the k-points, spin-polarised): 70 min on 32 vCPUs (Intel Xeon).", "r²SCAN single point with independent-particle optics (32 atoms, 512 k-points, 1 k-point for the optics, 124 empty bands, spin-polarised): 17 min on 16 vCPUs (Intel Xeon).", "Together these used 50 vCPU-hours."]}}